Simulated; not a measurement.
{"formula": "Na2ZrGeS5", "space_group": "Cmc2_1", "property": "relaxed structure and formation energy", "method": {"name": "r²SCAN", "program": "dft", "known_error": "On compounds other than oxides and halides in our tests, it missed measured formation enthalpies by 0.06 eV per atom and volumes by 1.6% on average. Its competing phases and elements may have used any of our builds. Put on one zero, their energies agreed within 0.13 meV per atom in nine of ten, but about one magnetic run in fifty ended in another state."}, "notes": ["A learned potential took the relaxation's first steps, and DFT finished it. No distortion of lower symmetry was looked for, except any that an order of spins or orbitals brings, so the crystal may be unstable against one.", "The hull is built from a list of measured and predicted phases of these elements, in the same method. Most of those were relaxed by a learned potential and then loosely by DFT, which in a few left the potential's cell as it was.", "In our tests the cohesive energies of 22 transition metals missed by 0.4 eV per atom on average, and a compound carries its elements' errors in proportion.", "A label such as Na1 counts that element's sites, in the structure's order.", "Our list of phases has no other structure of this formula, so none was compared.", "The gap in r²SCAN is typically 20 to 30% too narrow, by our tests."], "structure": {"cell": {"a": 3.689, "b": 17.5, "c": 12.657}, "sites": [["Na", "4a", 0, 0.1002, 0], ["Na", "4a", 0, 0.1224, 0.3294], ["Zr", "4a", 0, 0.2221, 0.6125], ["Ge", "4a", 0, 0.4333, 0.2386], ["S", "4a", 0, 0.0523, 0.6278], ["S", "4a", 0, 0.2926, 0.981], ["S", "4a", 0, 0.3075, 0.2613], ["S", "4a", 0, 0.3526, 0.6546], ["S", "4a", 0, 0.4963, 0.3818]], "relaxed_in": "r²SCAN", "before_relaxation": {"source": "a calculated one from the Alexandria database", "space_group": "Cmc2_1", "cell": {"a": 3.707, "b": 17.717, "c": 12.815}, "sites": [["Na", "4a", 0, 0.0995, 0], ["Na", "4a", 0, 0.1209, 0.3271], ["Zr", "4a", 0, 0.2221, 0.61], ["Ge", "4a", 0, 0.4311, 0.2375], ["S", "4a", 0, 0.0546, 0.6265], ["S", "4a", 0, 0.2935, 0.9797], ["S", "4a", 0, 0.3058, 0.2584], ["S", "4a", 0, 0.3519, 0.653], ["S", "4a", 0, 0.4947, 0.3796]]}}, "values": {"formation_energy_eV_per_atom": -1.231, "energy_above_hull_meV_per_atom": 48, "cohesive_energy_eV_per_atom": 4.17, "band_gap_eV": 1.33, "gap_is_direct": false, "least_direct_gap_eV": 1.36, "density_g_per_cm3": 3.01, "volume_Å3_per_atom": 22.7, "magnetic_order": "none", "dimensions_of_bonding": 3, "is_polar": true, "nearest_neighbours_Å": {"Ge–S": 2.12, "Zr–S": 2.34, "Na–S": 2.81}, "neighbours": {"Na1": "6 S at 2.81 to 3.38 Å [2 more S at 3.89 Å]", "Na2": "7 S at 2.91 to 3.35 Å [2 more S at 3.97 to 3.98 Å]", "Zr": "6 S at 2.34 to 2.98 Å [ZrS₆ octahedron, uneven bonds, angles 76 to 105°]", "Ge": "4 S (1 at 2.12, 1 at 2.22 and 2 at 2.33 Å) [GeS₄ tetrahedron, angles 101 to 117°]", "S1": "2 Ge at 2.33 Å (105° apart), 1 Zr at 2.98 Å and 1 Na at 3.12 Å", "S2": "2 Zr at 2.50 Å (95° apart) and 3 Na (2 at 3.05 and 1 at 3.38 Å)", "S3": "1 Ge at 2.22 Å, 2 Zr at 2.69 Å and 1 Na at 3.35 Å", "S4": "1 Zr at 2.34 Å and 4 Na (2 at 2.81 and 2 at 2.91 Å)", "S5": "1 Ge at 2.12 Å and 4 Na (2 at 2.91 and 2 at 2.95 Å)"}, "shortest_distances_of_other_pairs_Å": {"Zr–Ge": 3.65, "Na–Na": 3.69, "Zr–Zr": 3.69, "Ge–Ge": 3.69, "Na–Ge": 3.83, "Na–Zr": 3.89}, "lowest_mixture_of_other_formulas": [{"formula": "Na2ZrS3", "space_group": "C2/m", "share_of_atoms": 0.667, "formation_energy_eV_per_atom": -1.718, "structure_is_from": "the Materials Project"}, {"formula": "GeS2", "space_group": "P2_1/c", "share_of_atoms": 0.333, "formation_energy_eV_per_atom": -0.402, "structure_is_from": "the Materials Project"}], "energy_above_that_mixture_meV_per_atom": 48}, "notes_on_the_results": {"notes": ["Through its 6 S, Na1 shares edges with 4 Na and 2 Zr, and corners with 6 Na (Na–S–Na 122 to 161°), 1 Zr and 4 Ge. Through its 7 S, Na2 shares faces with 2 Na, edges with 2 Na and 3 Zr, and corners with 6 Na, 2 Zr and 3 Ge. Through its 6 S, Zr shares edges with 5 Na, 2 Zr and 2 Ge, and corners with 3 Na. Through its 4 S, Ge shares edges with 2 Zr, and corners with 7 Na and 2 Ge (Ge–S–Ge 105°).", "The formation energy is relative to bcc Na, ω-Zr (lower in r²SCAN than its usual form), diamond Ge and orthorhombic S₈.", "No moments survive from a start with parallel spins.", "The band gap is indirect, from the zone-boundary point k = (0, 1, 0) to Γ. The least direct gap lies at Γ. Here k is in the reciprocal axes of the conventional cell."]}, "run_times": {"relaxation_and_ground_state": ["The learned potential PET-MAD, first guess at the structure, which DFT may not use (18 atoms): 12 s on 4 vCPUs (Intel Xeon).", "r²SCAN single point, 2 runs (18 atoms): 37 s (120 k-points) and 39 s (24 k-points, spin-polarised) on 4 vCPUs (Intel Xeon).", "r²SCAN relaxation (18 atoms, 24 k-points, 8 steps): 64 s on 4 vCPUs (Intel Xeon).", "r²SCAN single point with band energies (18 atoms, 24 k-points, bands at 48 k-points): 25 s on 16 vCPUs (Intel Xeon).", "r²SCAN single point with band energies (18 atoms, 24 k-points, bands at 8 k-points): 22 s on 4 vCPUs (Intel Xeon).", "Together these used 18 vCPU-minutes."]}}